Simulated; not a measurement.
{"formula": "Cd5Te4Se", "space_group": "P3m1", "property": "electronic permittivity and Born charges", "method": {"name": "HSE06 perturbation theory, with the ions held, on the structure from r²SCAN+rVV10", "program": "dft", "known_error": "In our tests of HSE06 on 19 crystals without moments, the electronic permittivity was typically 2% from the measured one, and at worst 35% too low."}, "notes": ["Those differ slightly, which adds to the error of any difference between the runs, and can by itself fail a check.", "The structure's stability wasn't tested in HSE06.", "The values leave out spin–orbit coupling.", "The remaining notes are on the crystal's structure and ground state.", "Without spin–orbit coupling, a narrow gap in r²SCAN+rVV10 of a compound of Sb, Te, Hg or Tl can be too wide as well as too narrow.", "With spin–orbit coupling a gap in r²SCAN+rVV10 is usually too narrow, so it needn't be nearer the real one than the gap without."], "caution": "Some of these results are doubtful; see the notes after them.", "structure": {"cell": {"a": 4.546, "c": 37.244}, "sites": [["Cd", "1a", 0, 0, 0], ["Cd", "1a", 0, 0, 0.1928], ["Cd", "1a", 0, 0, 0.3853], ["Cd", "1a", 0, 0, 0.5902], ["Cd", "1a", 0, 0, 0.795], ["Cd", "1b", "1/3", "2/3", 0.0901], ["Cd", "1b", "1/3", "2/3", 0.2829], ["Cd", "1b", "1/3", "2/3", 0.4877], ["Cd", "1b", "1/3", "2/3", 0.6926], ["Cd", "1b", "1/3", "2/3", 0.8973], ["Te", "1a", 0, 0, 0.1167], ["Te", "1a", 0, 0, 0.3096], ["Te", "1a", 0, 0, 0.5144], ["Te", "1a", 0, 0, 0.7192], ["Te", "1a", 0, 0, 0.9239], ["Te", "1b", "1/3", "2/3", 0.412], ["Te", "1b", "1/3", "2/3", 0.6168], ["Te", "1b", "1/3", "2/3", 0.8216], ["Se", "1b", "1/3", "2/3", 0.019], ["Se", "1b", "1/3", "2/3", 0.2118]], "relaxed_in": "r²SCAN+rVV10", "starting_structure": "a calculated one from the Alexandria database"}, "values": {"electronic_permittivity": null, "refractive_index": null, "principal_refractive_indices": null, "birefringence": null, "reflectance_below_the_gap": null, "electronic_polarisability_Å3_per_formula_unit": null, "electronic_permittivity_tensor": null, "born_charges_e": null}, "ground_state": {"method": "r²SCAN+rVV10", "program": "dft", "energy_above_hull_meV_per_atom": 14, "magnetic_order": "none"}, "notes_on_the_results": {"notes": ["The numbers that follow are only as calculated, and are too unsure to count as results. The response to a field didn't converge with the k-points of our usual mesh, and no finer one was run.", "Electronic permittivity ε∞, with the ions held: 6.46 in the plane of a and b and 6.91 along c, with a mean of 6.61. Well below the gap and above the vibrations, the mean gives a refractive index of 2.571, and the birefringence is 0.089, with the higher index for a field along c.", "Born charges in e, as means over directions, with their range over an element's sites: Cd +2.12 to +2.34, Te −2.13 to −2.11, Se −2.41.", "Where the gap without exact exchange is narrow or closed, as it is here, HSE06's electronic permittivity can be far off.", "The remaining notes are on the crystal's structure and ground state.", "The ground state's band edges weren't searched for again with spin–orbit coupling, so its gap with that may be too wide."]}, "run_times": {"this_property": ["HSE06 single point (20 atoms, 25 k-points): 82 s on 16 vCPUs (AMD EPYC).", "HSE06 DFPT permittivity and Born charges with their ground state (20 atoms, 25 k-points): 39 min on 32 vCPUs (Intel Xeon).", "r²SCAN DFPT permittivity and Born charges with their ground state (20 atoms, 25 k-points): 4.6 min on 16 vCPUs (AMD EPYC).", "r²SCAN DFPT permittivity and Born charges with their ground state (20 atoms, 64 k-points, 288-point k-mesh for the density and further k-points of its own for the field's response): 8.4 min on 16 vCPUs (AMD EPYC).", "Together these used 25 vCPU-hours."]}}